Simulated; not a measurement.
{"formula": "ErPd2Si2", "space_group": "I4/mmm", "property": "orbital make-up of the electronic states", "method": {"name": "r²SCAN, with Löwdin's projections of the states", "program": "our DFT code", "known_error": "In our tests on 61 crystals, our DFT code and VASP agreed within 0.05 eV on a centre and 1 point on a share nine times in ten, but another choice of orbitals often changes a share by 10 to 60% of itself, and typically moves a centre by 0.1 eV, or by 0.3 for an early metal's d and 0.7 for a metal's p."}, "notes": ["Our DFT code projects the states on free atoms' orbitals, made orthogonal by Löwdin's method, and our own script averages over energy, so counts and shares are approximate.", "A shell's centre is the mean energy of the middle 80% of its filled states, over all its element's atoms, and its marks are the means around their 10% and 90% points. Its count includes its share of the bonds, so a formally empty shell has one too.", "Energies are from the Fermi level, and states are counted down to −12 eV, or −17 for Er 5d and Si 3p. A shell may have gaps between its marks, so its centre is a mean and needn't be a level. Weight in a distant band can pull a mark far out, and the centre too.", "Densities of states are of both spins, and are converged to about 5%, except beside narrow peaks and in dips. Those at the Fermi level are averaged over about 0.1 eV, so beside a steep edge they take in its tail.", "The rest of the states lies in shells that aren't named, such as most elements' outer s, or in no orbital, as between the atoms. Most metals' empty p shells aren't projected on, so their neighbours' counts and shares take in part of that weight.", "The d shell of Er is wide enough to take in part of the neighbours' states, so its weight in the filled states and at the Fermi level can be too high.", "The remaining notes are on the crystal's structure and ground state.", "Er is calculated as trivalent, with its 4f electrons held in the core, so their moment and levels are left out. Its PAW file is pslibrary's, regenerated with an added f projector that was set by agreement with VASP."], "values": {"filled_shells": {"Er 5d": {"electrons_per_atom": 2.1, "centre_eV": -2.78, "lower_mark_eV": -8.0, "upper_mark_eV": -0.3}, "Pd 4d": {"electrons_per_atom": 9.3, "centre_eV": -4.02, "lower_mark_eV": -5.9, "upper_mark_eV": -2.0}, "Si 3p": {"electrons_per_atom": 3.0, "centre_eV": -3.78, "lower_mark_eV": -6.8, "upper_mark_eV": -0.7}}, "states_at_the_fermi_level_per_eV_per_atom": 0.42, "mean_states_per_eV_per_atom_in_ranges_from_the_fermi_level": {"−1.5 to 0 eV": 0.5, "−0.3 to 0 eV": 0.56, "0 to 0.3 eV": 0.37, "0 to 1.5 eV": 0.3}, "shares_at_the_fermi_level_percent": {"Si 3p": 30, "Pd 4d": 30, "Er 5d": 27, "the rest": 13}, "states_at_the_fermi_level_per_eV_per_atom_of_its_element": {"Er 5d": 0.56, "Pd 4d": 0.31, "Si 3p": 0.32}}, "structure": {"cell": {"a": 4.108, "c": 9.902}, "sites": [["Er", "2a", 0, 0, 0], ["Pd", "4d", 0, 0.5, 0.25], ["Si", "4e", 0, 0, 0.3838]], "relaxed_in": "r²SCAN", "starting_structure": "a measured one from the Crystallography Open Database"}, "ground_state": {"method": "r²SCAN", "program": "our DFT code", "energy_above_hull_meV_per_atom": 0, "magnetic_order_without_4f_moments": "none"}, "notes_on_the_results": {"notes": ["Within 1.5 eV of the Fermi level the density of states, per eV and atom and averaged over about 0.1 eV, is highest (0.64) at −0.25 eV. It stays above half of that from −2.12 to +0.53 eV. Within 1.5 eV of the Fermi level it is lowest (0.19) at the upper end of that range."]}, "run_times": {"this_property": ["Our DFT code, r²SCAN single point with density of states (5 atoms, 9×9×9 k-mesh, 17×17×17 k-mesh for the density of states): 28 s on 4 vCPUs (AMD EPYC)."]}}